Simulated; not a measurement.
{"subject": "Diffusion of one B adatom on bare NiAl(110)", "series": ["Adatoms on bare NiAl(110), in which the adatom changes", "B adatoms on bare faces of compounds and semiconductors, in which the substrate changes"], "substrate": "The cell has Al₃₂Ni₃₂ and one adatom, in 11.43 × 9.90 Å at 125°, and is 21.6 Å high. The slab was cut from the bulk crystal, with 4 atomic layers. The lowest 2 are held at the bulk's places. Its lattice constants are r²SCAN+rVV10's. The clean slab was relaxed in each semilocal method, also from one random shake, which found nothing lower by over 0.02 eV.", "method": {"r²SCAN+rVV10": "Plane-wave PAW in the DFT code, with a cutoff of 510 eV (the middle of a smooth one), 3 × 3 k-points centred on Γ, Gaussian smearing of 0.15 eV extrapolated to zero, and a dipole correction. Sites and saddles were run without spin, unless a test of each found a lower magnetic state. Each site and saddle is converged to 0.03 eV/Å on DFT's own forces, and each saddle's DFT curvature along its path is negative or nearly zero, unless a doubt says otherwise. Forces had an SCF tolerance of 1e-6 eV an atom, which is looser than the default. Each energy had the default, and the program's search for lower electronic states.", "rev-vdW-DF2": "Converged in the same way in the same cell, with a cutoff of 420 eV. Its points began at r²SCAN+rVV10's, and it had no search of its own for other sites or paths.", "RPBE": "Converged in the same way in the same cell, with a cutoff of 420 eV. Its points began at r²SCAN+rVV10's, and it had no search of its own for other sites or paths.", "search": "The learned potential PET-OMat-S v1.0.0 and then PET-OMAD-S v1.0.0, corrected to this case's 13 r²SCAN+rVV10 points, proposed the structures. From 5 unlike places it found 2 sites and traced 3 paths between sites. Exchange with the surface's atoms isn't covered. Every energy here is DFT's, but which sites a saddle joins, and the stability of each point in other directions, rest on that corrected potential.", "left_out": "The energies have no zero-point or thermal part, and no spin–orbit coupling. The cell is neutral, and the surface has no defects but those named."}, "known_errors": ["Against 87 measured barriers on flat faces, mostly of metals, r²SCAN+rVV10's median error is 26% (0.08 eV), more often too high than too low, which misses our mark of 20%. Between cases that share an adatom or a substrate and differ by over 0.1 eV, it has the right order in 169 of 186 pairs, with a mean error of 47% of the mean difference. The measurements have errors too, and those of different laboratories sometimes differ severalfold. Only 9 of them aren't on metals (Ge(001), Si(001), TiO2(110), graphene), and there the median error is 31% (0.09 eV), or 26% in PBEsol.", "Against 26 measured adsorption energies of metal atoms, nearly all on metals, r²SCAN+rVV10's median error is 26% (0.53 eV; always guessing the measured median gives 15%), and it binds too strongly in 21. That misses our mark of 10%.", "A harder search from other starts, begun on another potential, was made for 19 random cases of this sort (4 slower ones, on the less symmetric faces above all, had not ended, and may do worse). It changed 1 of 18 barriers by over 0.03 eV (+0.12 eV), and 3 more had a value in only one of the searches. Rearranged structures are only met by chance, and it met one over 0.1 eV below the usual search's lowest in 4 of those cases. In one its lowest site was 0.1 eV (3%) lower.", "Thicker or wider slabs of this sort weren't tried with an adatom."], "meanings": "An adsorption energy is from the clean slab and the free atom, and is negative where the atom binds. A barrier for hopping is the highest saddle on the lowest route that was found from the adatom's lowest site to a copy of it, less that site's energy. A structure counts as rearranged, and not as a site, if an atom of the slab has left its place, or if the adatom lies over 2 Å below where it would touch the slab from above (by covalent radii).", "energies_eV": {"barrier for hopping, in the easiest direction": {"r²SCAN+rVV10": 1.537, "rev-vdW-DF2": 1.423, "RPBE": 1.363}, "adsorption energy": {"r²SCAN+rVV10": -5.635, "rev-vdW-DF2": -5.386, "RPBE": -4.954}}, "agreement_between_methods": ["The barrier for hopping spans 0.174 eV among these 3 methods, or 12% of their mean size.", "The adsorption energy spans 0.681 eV among these 3 methods, or 13% of their mean size.", "They agree on the sign of each energy that more than one of them gives."], "rates_per_second": {"about": "At 25, 100, 250 and 400 °C, for crossing one copy of that saddle from the site that its barrier counts from, by transition-state theory with no tunnelling or recrossing. Every method takes r²SCAN+rVV10's prefactors, which treat the adatom alone, on a held slab, as a quantum harmonic oscillator. The prefactors haven't been checked against measurements, and an error of 0.1 eV in a barrier changes a rate 49-fold at 25 °C and 5.6-fold at 400 °C.", "hopping, in the easiest direction": {"prefactor": "2.3e13, 2.1e13, 1.9e13, 1.8e13 (from vibrations of 11.0, 17.7 and 21.6 THz at the site, and 13.0 and 19.6 THz across the saddle)", "r²SCAN+rVV10": "2.4e-13, 3.6e-8, 2.9e-2, 5.5e1", "rev-vdW-DF2": "2.1e-11, 1.3e-6, 3.6e-1, 3.9e2", "RPBE": "2.1e-10, 8.1e-6, 1.4e0, 1.1e3", "fastest_over_slowest": "8.7e2, 2.2e2, 47, 20"}}, "routes_in_r²SCAN+rVV10": {"barrier for hopping, in the easiest direction": "Routes of this height span the whole plane. On the corrected potential one of them has 1 move, of 2.9 Å, and advances by (2.9, 0.0) Å."}, "sites_and_saddles_in_r²SCAN+rVV10": {"lowest site": {"nearest_neighbours_A": "2 Ni at 1.85, 2 Al at 2.14", "height_over_the_clean_slab's_outermost_atom_A": 0.53, "most_displaced_atom_of_the_slab": "Ni, by 0.35 Å", "adatom's_Bader_charge_e": -1.28, "adatom's_Hirshfeld_moment_muB": 0.0, "change_in_the_work_function_eV": 0.01, "atoms_around_the_adatom_A": "B 0.00 0.00 0.00; Ni -1.75 0.00 -0.60; Ni 1.75 0.00 -0.60; Al 0.00 2.08 -0.50; Al 0.00 -2.08 -0.50; Al 0.00 0.00 -2.50; Ni 1.43 -2.00 -2.62; Ni 1.43 2.00 -2.62; Ni -1.43 2.00 -2.63; Ni -1.43 -2.00 -2.63; Al 2.92 -2.07 -0.52; Al 2.92 2.07 -0.52; Al -2.92 -2.07 -0.52; Al -2.92 2.07 -0.52; Al 2.89 0.00 -2.66; Al -2.89 0.00 -2.66"}, "saddle of the hop": {"energy_over_the_lowest_site_eV": 1.537, "nearest_neighbours_A": "1 Ni at 1.77, 1 Al at 2.08", "height_over_the_clean_slab's_outermost_atom_A": 1.14, "most_displaced_atom_of_the_slab": "Al, by 0.24 Å", "adatom's_Bader_charge_e": -0.79, "adatom's_Hirshfeld_moment_muB": 0.0, "change_in_the_work_function_eV": 0.02, "adatom's_rough_share_of_the_motion_along_the_path": 0.67, "atoms_around_the_adatom_A": "B 0.00 0.00 0.00; Ni 0.42 1.09 -1.33; Al -1.14 -1.35 -1.11; Al 1.76 -1.12 -1.08; Ni -2.33 0.86 -1.26; Al -1.05 3.01 -1.15; Ni 0.37 -1.10 -3.20; Ni 0.45 -3.21 -1.34; Al -1.04 0.91 -3.25; Ni 3.22 0.92 -1.34; Al 1.82 2.99 -1.14; Al 1.82 0.90 -3.27"}, "other site 1": {"energy_over_the_lowest_site_eV": 1.021, "nearest_neighbours_A": "1 Ni at 1.96, 1 Ni at 1.97, 2 Al at 2.01", "height_over_the_clean_slab's_outermost_atom_A": 0.81, "most_displaced_atom_of_the_slab": "Al, by 0.40 Å", "adatom's_Hirshfeld_moment_muB": 0.0, "change_in_the_work_function_eV": 0.06, "atoms_around_the_adatom_A": "B 0.00 0.00 0.00; Ni 0.00 -1.77 -0.85; Ni 0.00 1.78 -0.84; Al 1.83 0.00 -0.84; Al -1.83 0.00 -0.84; Ni 0.00 0.00 -2.89; Al -1.44 -1.99 -2.86; Al 1.43 -1.99 -2.86; Al -1.43 2.00 -2.86; Al 1.43 2.00 -2.86; Ni 3.00 -2.08 -1.01; Ni -3.00 -2.08 -1.01; Ni 3.00 2.08 -1.01; Ni -3.00 2.08 -1.01; Ni 2.93 0.00 -2.96; Ni -2.93 0.00 -2.96"}}, "clean_surface": {"work_function_eV": {"r²SCAN+rVV10": 4.87, "rev-vdW-DF2": 4.87, "RPBE": 4.61}, "top_layer's_d_band_centre_from_the_Fermi_level_eV": {"r²SCAN+rVV10": {"Ni": -1.64}}}, "free_atom": {"moment_muB": {"r²SCAN+rVV10": 1.0, "rev-vdW-DF2": 1.0, "RPBE": 1.0}}, "run_times": ["r²SCAN+rVV10 relaxation of a clean slab (64 atoms): 407 s on 16 vCPUs (AMD EPYC).", "search for sites and paths on the learned potential PET-OMat-S v1.0.0 (65 atoms): 107 s on 8 vCPUs (AMD EPYC).", "r²SCAN+rVV10 single points that steer the search in the DFT code, 4 runs (65 atoms): 10 to 17 s each on one H100.", "search for sites and paths on the learned potential PET-OMAD-S v1.0.0, corrected to the DFT points so far, 3 runs (65 atoms): 124 to 563 s each on 8 vCPUs (AMD EPYC, Intel Xeon).", "r²SCAN+rVV10 points that settle a minimum, and its search for lower states, in the DFT code, 2 runs (65 atoms): 33 to 38 s each on one H100.", "r²SCAN+rVV10 points that settle a saddle, and its search for lower states, in the DFT code (65 atoms): 34 s on one H100.", "r²SCAN+rVV10 single point of a clean slab, with the search for lower states, in the DFT code (64 atoms): 502 s on 16 vCPUs (AMD EPYC).", "r²SCAN+rVV10 states of a free atom in the DFT code (1 atoms): 610 s on 8 vCPUs (Intel Xeon).", "r²SCAN+rVV10 single points for the adatom's vibrations in the DFT code, 2 runs (65 atoms): 22 to 31 s each on one H100.", "rev-vdW-DF2 relaxation of a clean slab, 2 runs (64 atoms): 36 to 160 s each on 16 vCPUs (AMD EPYC).", "rev-vdW-DF2 single point of a clean slab, with the search for lower states, in the DFT code (64 atoms): 246 s on 16 vCPUs (Intel Xeon).", "rev-vdW-DF2 states of a free atom in the DFT code (1 atoms): 83 s on 8 vCPUs (AMD EPYC).", "rev-vdW-DF2 points that settle a minimum, and its search for lower states, in the DFT code (65 atoms): 34 s on one H100.", "rev-vdW-DF2 points that settle a saddle, and its search for lower states, in the DFT code (65 atoms): 27 s on one H100.", "RPBE relaxation of a clean slab, 2 runs (64 atoms): 27 to 177 s each on 16 vCPUs (AMD EPYC).", "RPBE single point of a clean slab, with the search for lower states, in the DFT code (64 atoms): 148 s on 16 vCPUs (AMD EPYC).", "RPBE states of a free atom in the DFT code (1 atoms): 189 s on 8 vCPUs (Intel Xeon).", "RPBE points that settle a minimum, and its search for lower states, in the DFT code (65 atoms): 21 s on one H100.", "RPBE points that settle a saddle, and its search for lower states, in the DFT code (65 atoms): 28 s on one H100."]}